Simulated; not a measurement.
{"property": "core-level binding energies and their shifts (XPS)", "surface": "bare MgO(100)", "species": "HCl (hydrogen chloride), after a reaction on the surface. It is split into Cl (bonded to the surface's Mg) and H (bonded to the surface's O). Within the adsorbate 1 Cl–H bond opened.", "structure_from": "r²SCAN+rVV10 in our DFT code relaxed it, after a search with a learned potential. That search was for the whole adsorbate and met this product on the way, so other products may lie lower, and the barrier to it wasn't calculated. In that functional it lies at -1.37 eV from the clean slab and the free adsorbate.", "series": ["Core levels of the products of the adsorption of the hydrides of Si, P, S and Cl on bare MgO(100), changing the element", "Core levels of the products of the adsorption of the hydrogen halides on bare MgO(100), changing the halogen", "Core levels of the products of the adsorption of chlorinating gases on bare MgO(100), changing the gas", "Core levels of the products of the adsorption of HCl on bare oxides, changing the oxide"], "slab": "The slab was cut from the bulk crystal, with 3 planes, of which the lowest is held. Its back is bare and relaxed. Here its cell has 48 Mg, 48 O, Cl and H in all, on 1.41 nm², which makes 0.71 of the added species per nm².", "definition": "A binding energy is the energy that takes one electron out of that atom's core shell, with the other electrons relaxed and the nuclei held, as in the main line of an X-ray photoelectron spectrum (XPS). It counts from the clean face's vacuum level, with the substrate's own lines held where they are on the clean face, as spectra are aligned in practice. A measured spectrum counts from the sample's Fermi level, and so lies several eV lower, so it's the distances between the lines here, the substrate's included, that compare with one. A shift is this line less the other, so that a positive one is a higher binding energy. Its initial-state part is the change in the depth of the shell's Kohn–Sham level without a hole, and its final-state part is the rest, which is negative where the hole is better screened. Satellites, multiplets and vibrations are left out.", "method": "Plane-wave PAW DFT in VASP 6.6.1, in r²SCAN, HSE06 and PBEsol, all on that one structure, with a cutoff of 450 eV, real-space projectors, Gaussian smearing of 0.05 eV, the Γ point, and the Coulomb kernel cut off across the vacuum. The PAW files are Mg_GW, O, Cl_GW and H. Each energy is the difference of two self-consistent total energies, with and without the hole (ΔSCF). The hole is spherical and has no spin, and the rest of the core is frozen. The runs have no spin. The electron leaves the slab. Our own classical correction turns the thin slab, with a hole in every cell, into a thick solid with one hole. It treats the hole as a charge in a layered dielectric (after Komsa and Pasquarello, Phys. Rev. Lett. 110, 095505, 2013), whose permittivity is the slab's own answer to a field in r²SCAN. With a hole the bands' fillings are held, with few or no empty bands, so VASP's warnings of too few bands and of their order are expected. The energy is minimised until a step gains under 3 meV, or for at most 16 steps (twice, if those still gain over 30), in PBEsol from the ground state's orbitals, and then in each other functional from the last one's. That aims at the state which grows out of the ground state, though where the hole pulls an empty level down, electrons can drift into it. Charges are Bader's, from critic2, and count the hole's own. They're only a rough guide to a shift, since a hole makes its atom's basin swell, and the border between two atoms of one element moves easily. So a species' gain of Bader electrons overstates what the hole draws from the slab, most of all where its atom is bonded to the surface. A bond here is a distance within about 0.4 Å of the sum of two covalent radii.", "scale": "The calculation gives only differences, so each functional is made to match one measured line of each element, which no shift depends on: Cl 2p3/2 at 207.39 eV in HCl gas (as given by Beach, 1985); Mg 2p3/2 at 49.5 eV from the Fermi level in magnesium (as given by the X-Ray Data Booklet), with HSE06 made to match r²SCAN on MgCp2 gas instead; O 1s at 539.9 eV in H2O gas (as given by Ozaki et al., 2016). ", "known_errors": "Our lab check was on OH, water and small molecules on oxides, half of them on TiO₂. r²SCAN missed 14 measured shifts between two lines of one element in one sample by 0.30 eV on average, or 11% of their mean size (HSE06 by 0.31 eV and PBEsol by 0.29 eV), and by 1.1 at most, and had the right sign in 14 of the 14 of 0.2 eV or more. It missed 4 distances between lines of unlike elements by 0.34 eV on average, or 0.16% (HSE06 by 0.26 eV and PBEsol by 0.53 eV), and by 0.5 at most. That met our own marks. It had no case like this one, with such a species on this sort of substrate, so these values' errors may be larger. The scale of Mg is set in a metallic crystal, and carries over to other materials less well. On such scales r²SCAN's binding energies of gases were off from measurements by -0.1 to +0.1 eV for Sn, -1.2 to -0.3 eV for Ti, -1.1 to -0.3 eV for Cr, +0.3 to +0.4 eV for Fe and +0.2 to +0.9 eV for Co (at most 0.3%), and no other element was tested. A distance between such a line and another element's has that error too, and shifts between like compounds should be surer. On the molecules by which we chose the PAW files, r²SCAN's shifts differed on average from those of all-electron PySCF, whose whole core relaxes, by 0.09 eV for Cl (3%; 7 molecules; 0.03 eV in the final-state part alone), 0.29 eV for Mg (12%; 4 molecules; 0.07 eV in the final-state part alone) and 0.03 eV for O (2%; 8 molecules; 0.05 eV in the final-state part alone). In tests on a few insulators and semiconductors, a line moved by 0.03 eV on average and 0.16 at most with the holes twice as far apart, at the same coverage (21 holes, in PBEsol); by 0.03 eV on average and 0.10 at most with a thicker slab (9 holes, in PBEsol); by 0.01 eV on average and 0.08 at most with a finer k-mesh (15 holes, in PBEsol); by 0.03 eV on average and 0.13 at most with a cutoff of 600 eV and exact projectors (9 holes, in r²SCAN). Between our thin slabs of one compound, the distance of the substrate's own lines from each other varies by up to about 0.4 eV (0.7 in SrTiO₃). No shift of a surface species from a free molecule was checked against measurements, and such a one also has the error of the face's vacuum level. The lines are for this coverage, and include the field of the species in the other cells. In three PBEsol tests outside metals, a quarter of the coverage moved a line by 0.14 to 0.37 eV, or 14 to 27% of the species' change to the vacuum level. A line also depends on its structure: bonds 0.02 Å shorter moved one molecule's Hf 4f by 0.22 eV.", "substrate": {"about": "Its own lines are of a hole on one atom near the clean slab's middle, which is only 2 Å under its outermost atoms, moved by their initial-state shifts to the mean of that element's atoms there.", "binding_energy_eV": {"Mg 2p3/2": {"r²SCAN": 53.14, "HSE06": 53.14, "PBEsol": 53.01}, "O 1s": {"r²SCAN": 533.87, "HSE06": 533.69, "PBEsol": 534.04}}, "electronic_permittivity_in_the_slab's_middle_in_r²SCAN": 3.1, "change_of_the_vacuum_level_from_the_clean_face's_in_r²SCAN_eV": 0.87}, "lines": [{"line": "Cl 2p3/2", "atom": "Cl1", "which_is": "Cl, bonded to Mg of the surface", "atoms_like_it_with_itself": 1, "bond_lengths_ang": {"surface Mg": [2.48]}, "hydrogen_bonds": ["accepted from O, 1.92 Å from the H"], "height_over_the_clean_face's_outermost_heavy_atom_ang": 2.5, "binding_energy_eV": {"r²SCAN": 202.05, "HSE06": 201.96, "PBEsol": 202.16}, "shifts": [{"from": "free HCl's Cl bonded to H", "eV": {"r²SCAN": -5.34, "HSE06": -5.43, "PBEsol": -5.23}, "initial-state_part_in_r²SCAN_eV": -3.2, "final-state_part_in_r²SCAN_eV": -2.14}], "in_r²SCAN": {"bader_charge_without_and_with_the_hole_e": [-0.82, 0.02], "species'_gain_of_bader_electrons_with_the_hole": 0.16, "correction_for_the_hole's_images_already_included_eV": 2.19}}, {"line": "Mg 2p3/2", "atom": "Mg2", "which_is": "surface Mg bonded to 5 O, and to Cl of the species", "atoms_like_it_with_itself": 1, "bond_lengths_ang": {"O": [2.01, 2.12, 2.12, 2.25, 2.35], "species Cl": [2.48]}, "height_over_the_clean_face's_outermost_heavy_atom_ang": 0.2, "binding_energy_eV": {"r²SCAN": 53.85, "HSE06": 53.89, "PBEsol": 53.7}, "shifts": [{"from": "the substrate's own line", "eV": {"r²SCAN": 0.71, "HSE06": 0.75, "PBEsol": 0.69}, "initial-state_part_in_r²SCAN_eV": 0.51, "final-state_part_in_r²SCAN_eV": 0.2}], "in_r²SCAN": {"bader_charge_without_and_with_the_hole_e": [1.68, 2.25], "correction_for_the_hole's_images_already_included_eV": 1.93}}, {"line": "O 1s", "atom": "O3", "which_is": "surface O bonded to H and 5 Mg", "atoms_like_it_with_itself": 1, "bond_lengths_ang": {"H": [1.01], "Mg": [2.09, 2.19, 2.19, 2.24, 2.35]}, "hydrogen_bonds": ["donated to Cl, 1.92 Å from the H"], "height_over_the_clean_face's_outermost_heavy_atom_ang": 0.1, "binding_energy_eV": {"r²SCAN": 535.98, "HSE06": 535.84, "PBEsol": 536.01}, "shifts": [{"from": "the substrate's own line", "eV": {"r²SCAN": 2.11, "HSE06": 2.14, "PBEsol": 1.97}, "initial-state_part_in_r²SCAN_eV": 1.74, "final-state_part_in_r²SCAN_eV": 0.37}], "in_r²SCAN": {"bader_charge_without_and_with_the_hole_e": [-1.58, -0.96], "correction_for_the_hole's_images_already_included_eV": 1.95}}], "agreement_of_the_functionals": {"shifts_whose_sign_they_agree_on": 3, "shifts_whose_sign_they_disagree_on": 0, "their_mean_span": "0.15 eV, or 5% of the shifts' mean size"}, "clean_face's_top_atoms'_binding_energies_in_r²SCAN_eV": ["O bonded to 5 Mg, 0.0 Å deep: 533.71", "Mg bonded to 5 O, 0.0 Å deep: 53.87"], "structure": {"about": "In Å, with z along the outward normal. The atoms with lines are numbered, and the rest of the species and the slab's nearest atoms follow.", "cell_ang": [[11.866, 0.0, 0.0], [0.0, 11.866, 0.0], [0.0, 0.0, 17.0]], "atoms": ["Cl1 0.00 0.00 0.00", "Mg2 -0.56 -0.56 -2.35", "O3 1.10 1.10 -2.42", "H 0.88 0.88 -1.45", "O -1.98 -1.98 -2.51", "Mg 2.57 2.57 -2.54", "O 1.03 -1.95 -2.54", "O -1.95 1.03 -2.54", "Mg -0.53 2.56 -2.53", "Mg 2.56 -0.53 -2.53", "Mg 1.01 1.01 -4.65", "O -0.45 -0.45 -4.59", "Mg -0.46 -3.44 -2.53", "Mg -3.44 -0.46 -2.53", "O 1.02 3.98 -2.50", "O 3.98 1.02 -2.50", "O 2.49 2.49 -4.60", "Mg -1.95 -1.95 -4.61", "O -0.45 2.50 -4.60", "O 2.49 -0.45 -4.60", "Mg 1.01 -1.94 -4.61", "Mg -1.94 1.01 -4.60"]}, "run_times": ["the ground state of a slab in VASP, in PBEsol and then r²SCAN and then HSE06, with its answer to a field (98 atoms): 508 s on 16 vCPUs (AMD EPYC).", "a core hole of a slab in VASP, in PBEsol and then r²SCAN and then HSE06, 3 runs (98 atoms): 244 to 498 s each on 16 vCPUs (AMD EPYC)."]}